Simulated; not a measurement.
{"formula": "Ru2MnGe", "space_group": "Fm-3m", "property": "Bader charges", "method": {"name": "r²SCAN, with Bader's analysis of the density", "program": "our DFT code", "known_error": "In our tests on over 100 crystals, our DFT code's and VASP's mean charges of an element differed by 0.01 e in the median, and by about 0.3 e at most, in perchlorates, where our DFT code's match a calculation with all the electrons."}, "notes": ["A Bader charge is not an oxidation state: in a salt it's usually smaller, and in an alloy it also counts how the atoms share the space.", "Our own script averages the atoms' charges, and gives any maximum of the density on a bond between two like atoms of a non-metal or metalloid to those atoms.", "Electrons between the atoms, as in an electride, count as an atom's unless the density has a maximum there.", "The remaining notes are on the crystal's structure and ground state.", "r²SCAN can give a metal moments that are too large, or that the real one lacks, and can choose the wrong order."], "caution": "The crystal's structure or ground state is in some doubt; see the notes after the results.", "values": {"mean_charges_e": {"Ru": -0.52, "Mn": 0.8, "Ge": 0.23}, "mean_basin_volumes_Å3": {"Ru": 15.6, "Mn": 9.6, "Ge": 12.4}}, "structure": {"cell": {"a": 5.971}, "sites": [["Ru", "8c", 0.25, 0.25, 0.25], ["Mn", "4a", 0, 0, 0], ["Ge", "4b", 0.5, 0.5, 0.5]], "relaxed_in": "r²SCAN", "starting_structure": "a calculated one from the Materials Cloud three-dimensional crystals database, as copied in the data set Massive Atomic Diversity"}, "ground_state": {"method": "r²SCAN", "program": "our DFT code", "energy_above_hull_meV_per_atom": 0, "magnetic_order": "antiferromagnetic"}, "notes_on_the_results": {"notes": ["The remaining notes are on the crystal's structure and ground state.", "In its magnetic order, a distortion shifts atoms by up to 0.01 Å, which is averaged out in the structure that is given."]}, "run_times": {"this_property": ["Our DFT code, r²SCAN single point with Bader charges (8 atoms, 864 k-points, spin-polarised): 41 s on 4 vCPUs (AMD EPYC)."]}}